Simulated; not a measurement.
{"formula": "Cu3PO4", "space_group": "P-43m", "property": "electronic permittivity and Born charges", "method": {"name": "HSE06 perturbation theory, with the ions held, on the structure from r²SCAN", "program": "dft", "known_error": "In our tests of HSE06 on 19 crystals without moments, the electronic permittivity was typically 2% from the measured one, and at worst 35% too low."}, "notes": ["HSE06, or a U, can also open a gap in a crystal that is really a metal, and an insulator's response then doesn't apply to it.", "The indices and the reflectance, at normal incidence, hold well below the gap and above the vibrations, and the polarisability is by Clausius and Mossotti's relation.", "Tensors have x along a and y in the plane of a and b, and a Born tensor is that of the atom at its site's listed position, with a row for each direction of the field.", "The structure's stability wasn't tested in HSE06.", "The remaining notes are on the crystal's structure and ground state.", "r²SCAN binds monovalent Cu in oxides too weakly against divalent Cu and the metal, by about 0.1 eV for each Cu atom in our test against measurement. So it makes Cu₂O unstable against CuO and Cu, though the real one is stable.", "r²SCAN puts Cu's and Ag's filled d levels too high, so such a compound's gap is typically 0.8 to 1.5 eV too narrow, and can close."], "caution": "Some of these results are doubtful; see the notes after them.", "values": {"electronic_permittivity": 3.79, "refractive_index": 1.95, "principal_refractive_indices": [1.948, 1.948, 1.948], "birefringence": 0.0, "reflectance_below_the_gap": 0.103, "electronic_polarisability_Å3_per_formula_unit": 10.3, "electronic_permittivity_tensor": [[3.79, 0, 0], [0, 3.79, 0], [0, 0, 3.79]], "born_charges_e": [{"site": "Cu", "mean": 1.11, "tensor": [[0.55, 0, 0], [0, 1.39, 0], [0, 0, 1.39]]}, {"site": "P", "mean": 3.64}, {"site": "O", "mean": -1.74, "tensor": [[-1.74, -0.36, -0.36], [-0.36, -1.74, -0.36], [-0.36, -0.36, -1.74]]}]}, "structure": {"cell": {"a": 4.471}, "sites": [["Cu", "3c", 0, 0.5, 0.5], ["P", "1a", 0, 0, 0], ["O", "4e", 0.1997, 0.1997, 0.1997]], "relaxed_in": "r²SCAN", "starting_structure": "a calculated one from the Open Quantum Materials Database"}, "ground_state": {"method": "r²SCAN", "program": "dft", "energy_above_hull_meV_per_atom": 172, "magnetic_order": "none"}, "notes_on_the_results": {"notes": ["The crystal has no gap in r²SCAN, and a separate run found one of 1.16 eV in HSE06.", "Where the gap without exact exchange is narrow or closed, as it is here, HSE06's electronic permittivity can be far off."]}, "run_times": {"this_property": ["HSE06 single point (8 atoms, 5×5×5 k-mesh): 17 s on 16 vCPUs (AMD EPYC).", "HSE06 DFPT permittivity and Born charges with their ground state (8 atoms, 5×5×5 k-mesh, further k-points of its own for the field's response): 38 s on 16 vCPUs (AMD EPYC).", "Together these used 15 vCPU-minutes."]}}